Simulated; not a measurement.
{"material": "ZrSi₂ on BAs(001)", "family": "semiconductors under one contact", "design": {"semiconductor": "BAs", "face": "(001)", "contact": "ZrSi2"}, "name": "ZrSi₂ on BAs(001)", "semiconductor": "BAs", "semiconductor_face": "(001)", "contact": "ZrSi2", "contact_structure": "C49", "contact_space_group": "Cmcm", "spin": "none, so any magnetic order is left out", "terminating_element": null, "segregated_element": null, "method": "Periodic cells of alternating semiconductor and contact, each with two interfaces and its own orientation of the contact, which takes the strain. The learned potential PET-MAD chose each cell's endings and arrangement. Our DFT code then relaxed all but the semiconductor's middle in r²SCAN (PAW, 480 eV). A barrier joins r²SCAN's Fermi level to the bulk's HSE06 band edges through the electrostatic potential in that middle, with spin–orbit coupling in the valence edge. It and the interface energy are means of the cell's two interfaces. The interface energy is against the bulk semiconductor and the strained contact, whose strain energy is the learned potential's, at the chemical potentials given, which are in the middle of any range that is left free, and against the pure element for any added atoms. That with no reservoir has each cell at the potentials that favour it least, of those that the two crystals allow. A relaxation has settled once its forces are under 0.12 eV/Å and the next step promises under 0.03 eV, or once they are under 0.35 eV/Å and two steps have gained under 0.03 eV.", "check_against_measurements": {"summary": "The calculated electron barriers were compared with 84 published values, for cleanly laid metals and a few silicides on 16 semiconductors, and their difference between two semiconductors under one contact was 0.42 eV off (root mean square), or 0.38 eV without two partly finished cases. Diamond, SiC, GaN and ZnO were then set aside, as their barriers had been 0.6 to 1.2 eV off in separate checks of changing the contact, and on the other eleven it was 0.30 eV off, against 0.58 eV for predicting none, with barriers that were 0.16 eV too low on average, and nearly 0.4 eV on ZnS, ZnTe and CdTe. The difference between two contacts on one III–V crystal was worse than predicting none, and so was that between two nitrides or other such compounds on Si or Ge. On Ge, counting a later comparison, six of the seven contacts that were calculated under 0.35 eV measure 0.49 to 0.60. The ordered alloys, InAs, GaSb, AlSb, AlP, BP, BAs, BeTe, CdSe, the polar faces of CdS, compound contacts on any of these but Si and Ge, hole barriers, interface energies and the effect of changing the face are unchecked.", "properties": {"electron barrier": {"bar": "missed, with an error in a change of 0.42 eV, against a bar of 0.40 and 1.50 for predicting no change, once two partly finished cases are counted", "least_change_taken_as_resolved": "0.45 eV"}}, "failed": {"a barrier's change between two contacts on one III–V crystal": "an error in a change of 0.22 eV, against a bar of 0.40 and 0.17 for predicting no change", "a barrier's change between two nitrides or other such compounds on Si or Ge": "an error in a change of 0.36 eV, against a bar of 0.40 and 0.26 for predicting no change"}}, "notes": ["arsenic's chemical potential is against its layers as r²SCAN relaxed them, which lie much further apart than in grey arsenic", "every interface is clean and at 0 K; the search lets the outer 3 to 4 Å of each crystal mix, which for a reactive metal can take up most or all of the contact, as that may be only 11 Å thick", "the search is short and can miss the lowest arrangement, and the barriers have no image lowering or band bending", "the k-mesh is shifted to leave out the zone's centre, so states at a band's very edge aren't sampled; a negative barrier means that the Fermi level lies in the band, and its size is rough", "VASP supplied the band edges' small steps from the k-mesh to the true extrema, and the spin–orbit shift"], "caution": "Some of these results are doubtful; see the notes after them.", "electron_barrier_eV": 1.3, "hole_barrier_eV": 0.46, "hse06_band_gap_eV": 1.76, "interface_energy_J_per_m2": 0.74, "interface_energy_with_no_reservoir_J_per_m2": 1.44, "values_are": "means over the cells", "cells_without_a_result": 0, "barrier_standard_error_eV": 0.1, "barrier_standard_error_is": "from the 0.14 eV by which such a contact's cells usually scatter", "chemical_potentials_against_the_elements_eV": {"B": -0.1, "As": -0.1, "Zr": -0.99, "Si": -0.5}, "cells": [{"contact_face": "(010)", "contact_strains_percent": [3.2, 2.6], "area_angstrom2": 57.3, "formula": "As50B45Si40Zr24", "electron_barrier_eV": 1.38, "hole_barrier_eV": 0.38, "interface_energy_J_per_m2": 0.59, "k_mesh": [4, 4, 1], "largest_force_eV_per_angstrom": 0.107, "relaxation_settled": true, "thickest_mixed_layer_angstrom": 0.0, "contact_atoms": 64, "contact_atoms_over_3.6_angstrom_from_the_semiconductors": 50, "structure_from_the_learned_potential": {"lattice_angstrom": [[3.384, 6.769, 0.0], [-6.769, 3.384, 0.0], [0.197, -0.807, 43.71]], "species": ["Zr", "Zr", "Zr", "Zr", "Si", "Si", "Si", "Si", "Si", "Si", "Si", "Si", "Zr", "Zr", "Zr", "Zr", "As", "As", "As", "As", "As", "B", "B", "B", "B", "B", "As", "As", "As", "As", "As", "B", "B", "B", "B", "B", "As", "As", "As", "As", "As", "B", "B", "B", "B", "B", "As", "As", "As", "As", "As", "B", "B", "B", "B", "B", "As", "As", "As", "As", "As", "B", "B", "B", "B", "B", "As", "As", "As", "As", "As", "B", "B", "B", "B", "B", "As", "As", "As", "As", "As", "B", "B", "B", "B", "B", "As", "As", "As", "As", "As", "B", "B", "B", "B", "B", "As", "As", "As", "As", "As", "B", "B", "B", "B", "B", "As", "As", "As", "As", "As", "Zr", "Zr", "Zr", "Zr", "Si", "Si", "Si", "Si", "Si", "Si", "Si", "Si", "Zr", "Zr", "Zr", "Zr", "Si", "Si", "Si", "Si", "Si", "Si", "Si", "Si", "Zr", "Zr", "Zr", "Zr", "Si", "Si", "Si", "Si", "Si", "Si", "Si", "Si", "Zr", "Zr", "Zr", "Zr", "Si", "Si", "Si", "Si", "Si", "Si", "Si", "Si"], "cartesian_positions_angstrom": [[0.818, 2.465, -16.689], [-0.879, 7.572, -16.686], [2.518, 5.877, -16.677], [-2.573, 4.157, -16.67], [-0.046, 5.025, -15.921], [-3.407, 6.689, -15.877], [-1.714, 1.628, -15.874], [-5.114, 3.338, -15.796], [0.753, 6.748, -14.376], [-0.815, 3.285, -14.378], [-2.559, 8.366, -14.351], [-4.278, 5.042, -14.281], [1.676, 4.256, -13.808], [-1.728, 5.769, -13.685], [-3.378, 2.521, -13.628], [-0.079, 0.706, -13.571], [-1.755, 3.572, -11.524], [1.73, 6.405, -11.406], [-5.07, 2.943, -11.362], [-1.688, 7.052, -11.313], [1.703, 3.697, -11.259], [-0.056, 3.425, -10.228], [-3.369, 3.388, -10.2], [0.016, 6.772, -10.179], [-3.381, 10.047, -10.161], [-3.383, 6.832, -10.096], [0.001, 1.684, -9.061], [-3.409, 5.083, -9.004], [-3.312, 1.7, -8.977], [-0.049, 5.083, -8.964], [-3.377, 8.454, -8.858], [-5.095, 5.082, -7.811], [-1.655, 1.691, -7.785], [-1.721, 5.081, -7.775], [-1.648, 8.461, -7.758], [1.661, 5.08, -7.75], [-5.065, 3.396, -6.588], [-1.684, 3.385, -6.586], [1.677, 3.377, -6.582], [1.69, 6.778, -6.573], [-1.688, 6.768, -6.572], [0.001, 6.77, -5.374], [-3.379, 3.389, -5.386], [-3.389, 6.77, -5.387], [-6.763, 3.383, -5.387], [-0.003, 3.383, -5.378], [-3.387, 1.697, -4.187], [-3.382, 5.079, -4.189], [-3.385, 8.462, -4.19], [-0.0, 1.69, -4.187], [0.003, 5.076, -4.184], [1.692, 5.077, -2.992], [-1.692, 1.692, -2.992], [-1.692, 5.077, -2.992], [-1.692, 8.461, -2.992], [-5.077, 5.077, -2.992], [1.692, 6.769, -1.795], [-1.692, 3.384, -1.795], [-1.692, 6.769, -1.795], [-5.077, 3.384, -1.795], [1.692, 3.384, -1.795], [-3.384, 6.769, -0.598], [-6.769, 3.384, -0.598], [0.0, 3.384, -0.598], [0.0, 6.769, -0.598], [-3.384, 3.384, -0.598], [-3.384, 8.461, 0.598], [0.0, 1.692, 0.598], [0.0, 5.077, 0.598], [-3.384, 1.692, 0.598], [-3.384, 5.077, 0.598], [-1.692, 5.077, 1.795], [-1.692, 8.461, 1.795], [-5.077, 5.077, 1.795], [1.692, 5.077, 1.795], [-1.692, 1.692, 1.795], [-1.692, 6.769, 2.992], [-5.077, 3.384, 2.992], [-5.077, 6.769, 2.992], [1.692, 6.769, 2.992], [-1.692, 3.384, 2.992], [-0.001, 3.384, 4.181], [0.001, 6.774, 4.19], [-3.387, 3.388, 4.19], [-3.385, 6.762, 4.183], [-3.385, 10.144, 4.19], [-0.007, 5.074, 5.377], [-3.394, 1.701, 5.391], [-3.382, 5.082, 5.39], [-3.374, 8.443, 5.384], [0.004, 1.692, 5.375], [1.691, 5.043, 6.552], [-1.691, 1.736, 6.561], [-5.08, 5.043, 6.58], [-1.689, 5.11, 6.592], [-1.697, 8.44, 6.614], [1.699, 6.775, 7.657], [-5.08, 6.718, 7.766], [-1.697, 3.452, 7.785], [-5.083, 3.353, 7.808], [-1.684, 6.767, 7.866], [3.317, 6.766, 8.898], [0.108, 6.768, 8.957], [0.003, 3.397, 8.983], [-3.39, 3.391, 9.006], [-3.424, 6.707, 9.034], [-3.707, 8.468, 10.062], [-0.265, 1.691, 10.119], [-2.937, 1.689, 10.17], [0.36, 5.115, 10.208], [-3.593, 4.999, 10.319], [-0.599, 6.73, 12.409], [-2.41, 3.384, 12.426], [-5.7, 5.066, 12.482], [-4.13, 8.443, 12.645], [-4.927, 2.506, 13.114], [-3.167, 5.942, 13.14], [0.121, 4.174, 13.182], [-1.51, 0.828, 13.196], [-4.045, 4.212, 14.638], [-2.342, 7.594, 14.698], [0.963, 5.912, 14.715], [-0.694, 2.519, 14.711], [-6.596, 3.369, 15.492], [-3.223, 1.681, 15.497], [-4.913, 6.739, 15.501], [-1.536, 5.058, 15.51], [-0.68, 6.752, 17.618], [-4.062, 8.439, 17.604], [-2.371, 3.363, 17.618], [-5.756, 5.058, 17.605], [-3.218, 5.905, 17.623], [0.166, 4.211, 17.62], [-4.907, 2.522, 17.622], [-1.528, 0.826, 17.618], [-2.374, 7.597, 19.735], [1.012, 5.903, 19.734], [-4.066, 4.212, 19.738], [-0.68, 2.518, 19.735], [-1.527, 5.056, 20.501], [-4.912, 6.749, 20.502], [-3.22, 1.672, 20.5], [-6.604, 3.364, 20.501], [-0.681, 6.748, 22.028], [-4.066, 8.441, 22.029], [-2.373, 3.364, 22.028], [-5.758, 5.056, 22.03], [0.165, 4.21, 22.796], [-3.219, 5.902, 22.795], [-1.528, 0.825, 22.792], [-4.912, 2.517, 22.79], [1.014, 5.903, 24.909], [-2.37, 7.595, 24.909], [-0.677, 2.516, 24.91], [-4.059, 4.207, 24.909], [-1.527, 5.051, 24.919], [-4.905, 6.753, 24.921], [-3.213, 1.677, 24.917], [-6.603, 3.36, 24.918]]}, "structure_relaxed_in_r2scan": {"lattice_angstrom": [[3.384, 6.769, 0.0], [-6.769, 3.384, 0.0], [0.211, -0.777, 43.748]], "species": ["Zr", "Zr", "Zr", "Zr", "Si", "Si", "Si", "Si", "Si", "Si", "Si", "Si", "Zr", "Zr", "Zr", "Zr", "As", "As", "As", "As", "As", "B", "B", "B", "B", "B", "As", "As", "As", "As", "As", "B", "B", "B", "B", "B", "As", "As", "As", "As", "As", "B", "B", "B", "B", "B", "As", "As", "As", "As", "As", "B", "B", "B", "B", "B", "As", "As", "As", "As", "As", "B", "B", "B", "B", "B", "As", "As", "As", "As", "As", "B", "B", "B", "B", "B", "As", "As", "As", "As", "As", "B", "B", "B", "B", "B", "As", "As", "As", "As", "As", "B", "B", "B", "B", "B", "As", "As", "As", "As", "As", "B", "B", "B", "B", "B", "As", "As", "As", "As", "As", "Zr", "Zr", "Zr", "Zr", "Si", "Si", "Si", "Si", "Si", "Si", "Si", "Si", "Zr", "Zr", "Zr", "Zr", "Si", "Si", "Si", "Si", "Si", "Si", "Si", "Si", "Zr", "Zr", "Zr", "Zr", "Si", "Si", "Si", "Si", "Si", "Si", "Si", "Si", "Zr", "Zr", "Zr", "Zr", "Si", "Si", "Si", "Si", "Si", "Si", "Si", "Si"], "cartesian_positions_angstrom": [[0.8, 2.428, -16.724], [-0.884, 7.526, -16.72], [2.504, 5.862, -16.734], [-2.582, 4.128, -16.737], [-0.062, 4.971, -15.957], [-3.422, 6.671, -15.904], [-1.726, 1.61, -15.899], [-5.121, 3.291, -15.827], [0.738, 6.7, -14.417], [-0.834, 3.254, -14.337], [-2.58, 8.344, -14.341], [-4.283, 4.991, -14.326], [1.651, 4.178, -13.872], [-1.742, 5.779, -13.709], [-3.392, 2.448, -13.655], [-0.088, 0.698, -13.615], [-1.781, 3.544, -11.504], [1.762, 6.422, -11.368], [-5.078, 3.026, -11.336], [-1.665, 7.06, -11.309], [1.703, 3.696, -11.275], [-0.062, 3.43, -10.241], [-3.376, 3.411, -10.179], [0.039, 6.781, -10.178], [-3.377, 10.052, -10.126], [-3.377, 6.854, -10.104], [-0.002, 1.696, -9.039], [-3.406, 5.103, -8.985], [-3.316, 1.708, -8.968], [-0.047, 5.091, -8.968], [-3.366, 8.459, -8.847], [-5.092, 5.099, -7.798], [-1.657, 1.699, -7.776], [-1.717, 5.092, -7.768], [-1.644, 8.459, -7.742], [1.663, 5.082, -7.747], [-5.063, 3.401, -6.583], [-1.684, 3.393, -6.58], [1.674, 3.386, -6.571], [1.692, 6.78, -6.57], [-1.684, 6.771, -6.558], [0.004, 6.772, -5.369], [-3.378, 3.395, -5.383], [-3.389, 6.774, -5.382], [-6.763, 3.386, -5.385], [-0.004, 3.39, -5.373], [-3.386, 1.699, -4.186], [-3.382, 5.082, -4.186], [-3.385, 8.464, -4.187], [-0.001, 1.694, -4.187], [0.003, 5.079, -4.18], [1.692, 5.077, -2.992], [-1.692, 1.692, -2.992], [-1.692, 5.077, -2.992], [-1.692, 8.461, -2.992], [-5.077, 5.077, -2.992], [1.692, 6.769, -1.795], [-1.692, 3.384, -1.795], [-1.692, 6.769, -1.795], [-5.077, 3.384, -1.795], [1.692, 3.384, -1.795], [-3.384, 6.769, -0.598], [-6.769, 3.384, -0.598], [0.0, 3.384, -0.598], [0.0, 6.769, -0.598], [-3.384, 3.384, -0.598], [-3.384, 8.461, 0.598], [0.0, 1.692, 0.598], [0.0, 5.077, 0.598], [-3.384, 1.692, 0.598], [-3.384, 5.077, 0.598], [-1.692, 5.077, 1.795], [-1.692, 8.461, 1.795], [-5.077, 5.077, 1.795], [1.692, 5.077, 1.795], [-1.692, 1.692, 1.795], [-1.692, 6.769, 2.992], [-5.077, 3.384, 2.992], [-5.077, 6.769, 2.992], [1.692, 6.769, 2.992], [-1.692, 3.384, 2.992], [0.001, 3.386, 4.177], [0.002, 6.773, 4.191], [-3.389, 3.39, 4.189], [-3.386, 6.763, 4.18], [-3.385, 10.147, 4.186], [-0.005, 5.073, 5.376], [-3.395, 1.704, 5.39], [-3.387, 5.083, 5.387], [-3.381, 8.441, 5.376], [0.003, 1.698, 5.366], [1.694, 5.044, 6.554], [-1.684, 1.737, 6.552], [-5.086, 5.051, 6.575], [-1.692, 5.107, 6.582], [-1.71, 8.443, 6.602], [1.702, 6.782, 7.655], [-5.083, 6.719, 7.777], [-1.702, 3.45, 7.779], [-5.095, 3.36, 7.788], [-1.685, 6.762, 7.842], [3.311, 6.77, 8.91], [0.111, 6.773, 8.933], [-0.003, 3.418, 8.992], [-3.409, 3.385, 8.988], [-3.414, 6.698, 9.043], [-3.656, 8.462, 10.074], [-0.285, 1.715, 10.117], [-3.032, 1.686, 10.15], [0.354, 5.149, 10.183], [-3.529, 4.979, 10.309], [-0.623, 6.717, 12.439], [-2.365, 3.395, 12.452], [-5.714, 5.046, 12.491], [-4.102, 8.435, 12.669], [-4.911, 2.524, 13.158], [-3.182, 5.938, 13.115], [0.151, 4.158, 13.217], [-1.501, 0.809, 13.171], [-4.033, 4.232, 14.673], [-2.349, 7.585, 14.716], [0.979, 5.911, 14.737], [-0.679, 2.497, 14.725], [-6.591, 3.359, 15.507], [-3.217, 1.676, 15.503], [-4.909, 6.741, 15.529], [-1.519, 5.052, 15.536], [-0.677, 6.75, 17.623], [-4.049, 8.436, 17.622], [-2.365, 3.359, 17.624], [-5.761, 5.056, 17.615], [-3.21, 5.904, 17.628], [0.166, 4.216, 17.624], [-4.906, 2.508, 17.618], [-1.52, 0.838, 17.617], [-2.367, 7.595, 19.763], [1.019, 5.907, 19.759], [-4.062, 4.207, 19.76], [-0.677, 2.517, 19.761], [-1.522, 5.056, 20.503], [-4.908, 6.747, 20.503], [-3.214, 1.671, 20.502], [-6.599, 3.364, 20.503], [-0.676, 6.747, 22.034], [-4.062, 8.442, 22.035], [-2.37, 3.366, 22.033], [-5.752, 5.055, 22.034], [0.169, 4.211, 22.781], [-3.214, 5.904, 22.778], [-1.523, 0.826, 22.776], [-4.908, 2.514, 22.777], [1.005, 5.906, 24.916], [-2.376, 7.598, 24.914], [-0.678, 2.515, 24.904], [-4.053, 4.205, 24.918], [-1.525, 5.056, 24.915], [-4.903, 6.746, 24.918], [-3.216, 1.671, 24.916], [-6.599, 3.369, 24.92]]}}, {"contact_face": "(110)", "contact_strains_percent": [3.2, -1.2], "area_angstrom2": 57.3, "formula": "As50B45Si24Zr17", "electron_barrier_eV": 1.22, "hole_barrier_eV": 0.54, "interface_energy_J_per_m2": 0.88, "rough_electron_barriers_at_the_semiconductors_upper_and_lower_faces_from_the_field_in_its_middle_eV": [1.29, 1.16], "k_mesh": [4, 4, 1], "largest_force_eV_per_angstrom": 0.086, "relaxation_settled": true, "thickest_mixed_layer_angstrom": 0.1, "contact_atoms": 41, "contact_atoms_over_3.6_angstrom_from_the_semiconductors": 29, "structure_from_the_learned_potential": {"lattice_angstrom": [[3.384, 6.769, 0.0], [-6.769, 3.384, 0.0], [2.626, -1.03, 36.24]], "species": ["Si", "Si", "Si", "Si", "Si", "Si", "Si", "Si", "Zr", "Zr", "Zr", "Zr", "As", "Zr", "As", "As", "As", "As", "B", "B", "B", "B", "B", "As", "As", "As", "As", "As", "B", "B", "B", "B", "B", "As", "As", "As", "As", "As", "B", "B", "B", "B", "B", "As", "As", "As", "As", "As", "B", "B", "B", "B", "B", "As", "As", "As", "As", "As", "B", "B", "B", "B", "B", "As", "As", "As", "As", "As", "B", "B", "B", "B", "B", "As", "As", "As", "As", "As", "B", "B", "B", "B", "B", "As", "As", "As", "As", "As", "B", "B", "B", "B", "B", "As", "As", "As", "As", "As", "B", "B", "B", "B", "B", "As", "As", "As", "As", "As", "Zr", "Zr", "Zr", "Zr", "Si", "Si", "Si", "Si", "Si", "Si", "Si", "Si", "Zr", "Zr", "Zr", "Zr", "Si", "Si", "Si", "Si", "Si", "Si", "Si", "Si", "Zr", "Zr", "Zr", "Zr"], "cartesian_positions_angstrom": [[-1.999, 9.193, -16.147], [-3.669, 5.815, -16.14], [-0.39, 6.254, -15.507], [-2.025, 2.83, -15.448], [1.821, 7.264, -15.111], [0.121, 3.805, -15.107], [-4.808, 4.315, -14.583], [-3.228, 7.713, -14.507], [-0.545, 8.516, -13.901], [-2.163, 5.03, -13.851], [1.15, 5.424, -13.328], [-0.229, 1.823, -13.109], [-0.966, 6.571, -11.892], [-3.06, 8.166, -11.824], [-5.005, 3.589, -11.502], [-1.772, 3.492, -11.471], [1.486, 3.368, -11.452], [1.912, 6.944, -11.264], [-3.386, 3.424, -10.213], [-0.1, 3.396, -10.173], [0.161, 6.765, -10.182], [-3.596, 6.718, -10.133], [-6.608, 3.379, -10.115], [-3.405, 1.706, -9.026], [0.006, 5.093, -8.986], [-3.39, 5.084, -8.977], [0.02, 1.708, -8.942], [-3.373, 8.434, -8.932], [-1.708, 1.689, -7.798], [-1.689, 5.107, -7.79], [-1.671, 8.436, -7.773], [1.671, 5.078, -7.766], [-5.072, 5.085, -7.75], [-1.69, 3.393, -6.602], [1.682, 6.778, -6.582], [-5.08, 3.38, -6.581], [-1.681, 6.767, -6.566], [-5.067, 6.773, -6.566], [0.003, 6.767, -5.374], [-3.382, 3.384, -5.39], [-3.378, 6.774, -5.375], [-6.773, 3.384, -5.386], [-0.002, 3.387, -5.388], [-3.382, 1.696, -4.187], [-3.383, 5.076, -4.188], [-3.384, 8.465, -4.185], [-0.001, 1.694, -4.191], [0.0, 5.076, -4.186], [1.692, 5.077, -2.992], [-1.692, 1.692, -2.992], [-1.692, 5.077, -2.992], [-1.692, 8.461, -2.992], [-5.077, 5.077, -2.992], [1.692, 6.769, -1.795], [-1.692, 3.384, -1.795], [-1.692, 6.769, -1.795], [-5.077, 3.384, -1.795], [1.692, 3.384, -1.795], [-3.384, 6.769, -0.598], [-6.769, 3.384, -0.598], [0.0, 3.384, -0.598], [0.0, 6.769, -0.598], [-3.384, 3.384, -0.598], [-3.384, 8.461, 0.598], [0.0, 1.692, 0.598], [0.0, 5.077, 0.598], [-3.384, 1.692, 0.598], [-3.384, 5.077, 0.598], [-1.692, 5.077, 1.795], [-1.692, 8.461, 1.795], [-5.077, 5.077, 1.795], [1.692, 5.077, 1.795], [-1.692, 1.692, 1.795], [-1.692, 6.769, 2.992], [-5.077, 3.384, 2.992], [-5.077, 6.769, 2.992], [1.692, 6.769, 2.992], [-1.692, 3.384, 2.992], [0.004, 3.393, 4.185], [-0.003, 6.77, 4.196], [-3.385, 3.383, 4.185], [-3.387, 6.764, 4.194], [-3.386, 10.144, 4.176], [0.004, 5.083, 5.408], [-3.391, 1.701, 5.392], [-3.383, 5.065, 5.388], [-3.392, 8.46, 5.39], [0.005, 1.685, 5.344], [-1.663, 1.71, 6.532], [-5.098, 5.048, 6.549], [-1.716, 8.469, 6.597], [-1.697, 5.072, 6.605], [1.703, 5.081, 6.621], [-5.083, 6.697, 7.754], [-1.656, 3.347, 7.764], [1.703, 6.858, 7.77], [-1.697, 6.779, 7.797], [-5.117, 3.398, 7.798], [-3.386, 3.312, 8.895], [0.012, 6.818, 8.942], [-3.411, 6.696, 8.972], [0.042, 3.377, 9.01], [-0.035, 0.096, 9.072], [-3.913, 8.426, 10.042], [-3.046, 4.891, 10.094], [0.302, 5.14, 10.105], [-0.21, 8.483, 10.227], [-0.035, 1.871, 10.487], [-5.648, 2.978, 11.695], [-4.202, 6.334, 11.842], [-2.185, 3.11, 12.316], [-0.475, 6.572, 12.394], [2.146, 7.283, 13.036], [0.377, 3.978, 13.105], [-2.816, 7.809, 13.601], [-4.561, 4.398, 13.658], [-2.399, 5.418, 13.922], [-4.04, 2.042, 13.97], [-0.762, 2.428, 14.634], [0.944, 5.846, 14.668], [-6.496, 3.24, 15.242], [-4.804, 6.635, 15.241], [-1.288, 6.984, 15.951], [-2.971, 3.604, 15.962], [-1.998, 0.999, 16.512], [-0.308, 4.384, 16.514], [-3.686, 8.182, 17.192], [-5.373, 4.796, 17.19], [-4.9, 2.441, 17.544], [-3.207, 5.832, 17.547], [0.177, 6.253, 18.227], [-1.502, 2.861, 18.232], [-0.526, 0.264, 18.772], [1.166, 3.636, 18.774], [-2.094, 7.381, 19.509], [-3.763, 3.987, 19.497]]}, "structure_relaxed_in_r2scan": {"lattice_angstrom": [[3.384, 6.769, 0.0], [-6.769, 3.384, 0.0], [2.591, -1.043, 36.307]], "species": ["Si", "Si", "Si", "Si", "Si", "Si", "Si", "Si", "Zr", "Zr", "Zr", "Zr", "As", "Zr", "As", "As", "As", "As", "B", "B", "B", "B", "B", "As", "As", "As", "As", "As", "B", "B", "B", "B", "B", "As", "As", "As", "As", "As", "B", "B", "B", "B", "B", "As", "As", "As", "As", "As", "B", "B", "B", "B", "B", "As", "As", "As", "As", "As", "B", "B", "B", "B", "B", "As", "As", "As", "As", "As", "B", "B", "B", "B", "B", "As", "As", "As", "As", "As", "B", "B", "B", "B", "B", "As", "As", "As", "As", "As", "B", "B", "B", "B", "B", "As", "As", "As", "As", "As", "B", "B", "B", "B", "B", "As", "As", "As", "As", "As", "Zr", "Zr", "Zr", "Zr", "Si", "Si", "Si", "Si", "Si", "Si", "Si", "Si", "Zr", "Zr", "Zr", "Zr", "Si", "Si", "Si", "Si", "Si", "Si", "Si", "Si", "Zr", "Zr", "Zr", "Zr"], "cartesian_positions_angstrom": [[-1.999, 9.142, -16.156], [-3.647, 5.799, -16.159], [-0.359, 6.201, -15.526], [-2.0, 2.766, -15.462], [1.872, 7.205, -15.122], [0.13, 3.776, -15.146], [-4.758, 4.267, -14.632], [-3.216, 7.688, -14.494], [-0.528, 8.458, -13.924], [-2.156, 4.988, -13.884], [1.16, 5.38, -13.349], [-0.112, 1.813, -13.139], [-1.018, 6.504, -11.882], [-3.069, 8.213, -11.815], [-5.018, 3.585, -11.446], [-1.754, 3.496, -11.443], [1.485, 3.376, -11.442], [1.883, 7.025, -11.317], [-3.382, 3.414, -10.211], [-0.084, 3.42, -10.16], [0.145, 6.764, -10.205], [-3.526, 6.716, -10.151], [-6.648, 3.385, -10.102], [-3.414, 1.7, -9.021], [0.013, 5.104, -8.97], [-3.382, 5.083, -8.98], [0.008, 1.72, -8.948], [-3.392, 8.438, -8.917], [-1.714, 1.692, -7.796], [-1.686, 5.112, -7.783], [-1.681, 8.444, -7.768], [1.671, 5.08, -7.749], [-5.072, 5.089, -7.76], [-1.695, 3.395, -6.599], [1.68, 6.782, -6.574], [-5.081, 3.385, -6.583], [-1.687, 6.773, -6.562], [-5.071, 6.773, -6.563], [-0.001, 6.771, -5.371], [-3.384, 3.388, -5.391], [-3.381, 6.775, -5.372], [-6.773, 3.389, -5.385], [-0.006, 3.386, -5.386], [-3.384, 1.697, -4.186], [-3.384, 5.078, -4.187], [-3.386, 8.467, -4.184], [-0.002, 1.695, -4.188], [-0.001, 5.076, -4.185], [1.692, 5.077, -2.992], [-1.692, 1.692, -2.992], [-1.692, 5.077, -2.992], [-1.692, 8.461, -2.992], [-5.077, 5.077, -2.992], [1.692, 6.769, -1.795], [-1.692, 3.384, -1.795], [-1.692, 6.769, -1.795], [-5.077, 3.384, -1.795], [1.692, 3.384, -1.795], [-3.384, 6.769, -0.598], [-6.769, 3.384, -0.598], [0.0, 3.384, -0.598], [0.0, 6.769, -0.598], [-3.384, 3.384, -0.598], [-3.384, 8.461, 0.598], [0.0, 1.692, 0.598], [0.0, 5.077, 0.598], [-3.384, 1.692, 0.598], [-3.384, 5.077, 0.598], [-1.692, 5.077, 1.795], [-1.692, 8.461, 1.795], [-5.077, 5.077, 1.795], [1.692, 5.077, 1.795], [-1.692, 1.692, 1.795], [-1.692, 6.769, 2.992], [-5.077, 3.384, 2.992], [-5.077, 6.769, 2.992], [1.692, 6.769, 2.992], [-1.692, 3.384, 2.992], [0.006, 3.396, 4.184], [-0.003, 6.777, 4.194], [-3.383, 3.39, 4.182], [-3.386, 6.77, 4.193], [-3.385, 10.152, 4.173], [0.005, 5.089, 5.401], [-3.389, 1.71, 5.384], [-3.382, 5.072, 5.387], [-3.387, 8.473, 5.384], [0.005, 1.692, 5.345], [-1.664, 1.719, 6.531], [-5.096, 5.056, 6.548], [-1.706, 8.487, 6.587], [-1.693, 5.081, 6.598], [1.706, 5.094, 6.605], [-5.081, 6.718, 7.739], [-1.655, 3.359, 7.768], [1.7, 6.858, 7.764], [-1.691, 6.797, 7.778], [-5.108, 3.408, 7.808], [-3.37, 3.337, 8.925], [0.013, 6.834, 8.94], [-3.402, 6.726, 8.943], [0.046, 3.394, 8.99], [-0.037, 0.112, 9.067], [-3.873, 8.425, 10.041], [-3.032, 4.95, 10.103], [0.261, 5.145, 10.093], [-0.183, 8.483, 10.238], [-0.02, 1.863, 10.435], [-5.671, 2.958, 11.757], [-4.228, 6.352, 11.864], [-2.218, 3.032, 12.35], [-0.528, 6.487, 12.439], [2.116, 7.208, 13.034], [0.336, 3.911, 13.151], [-2.851, 7.754, 13.661], [-4.568, 4.357, 13.688], [-2.418, 5.361, 13.97], [-4.074, 1.986, 14.006], [-0.784, 2.345, 14.651], [0.934, 5.782, 14.685], [-6.512, 3.188, 15.286], [-4.824, 6.587, 15.292], [-1.301, 6.921, 15.985], [-2.994, 3.538, 15.98], [-2.007, 0.939, 16.558], [-0.322, 4.331, 16.56], [-3.694, 8.123, 17.233], [-5.37, 4.73, 17.231], [-4.917, 2.385, 17.584], [-3.222, 5.776, 17.586], [0.164, 6.198, 18.277], [-1.524, 2.81, 18.261], [-0.54, 0.21, 18.828], [1.15, 3.581, 18.828], [-2.112, 7.32, 19.558], [-3.774, 3.931, 19.535]]}}], "notes_on_the_results": {"notes": ["in cells 1 and 2 the two interfaces together are rich in the semiconductor's anions, as the search could choose among a face's endings and add atoms; a real contact with fewer to draw on could have another barrier", "the search could add or remove atoms at the chemical potentials given, as if from a reservoir, and the interface energy includes what that gained; had the two crystals been their only source, with pure elements left over, the same cells would give 1.44 J/m², or less if those elements reacted in turn"]}, "run_times": ["structure search with the learned potential PET-MAD, 2 runs (136 to 159 atoms): 907 to 1,000 s each on 16 vCPUs (AMD EPYC).", "r²SCAN relaxation in our DFT code, 2 runs (136 to 159 atoms): 146 to 161 s each on 16 vCPUs (AMD EPYC).", "r²SCAN single point in our DFT code (159 atoms): 958 s on 16 vCPUs (AMD EPYC).", "r²SCAN single point in our DFT code (136 atoms): 152 s on 16 vCPUs (AMD EPYC)."]}